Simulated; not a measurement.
{"formula": "HgAuSe", "space_group": "C2/m", "property": "effective masses", "method": {"name": "r²SCAN+rVV10 without spin–orbit coupling or phonons, as the bare bands' conductivity masses, averaged over each edge's carriers at 300 K", "program": "The DFT code and BoltzTraP2 26.3.1"}, "notes": ["A carrier's mass is the harmonic mean over directions.", "The distance to the next band is the least at one k-point, among the states within 0.1 eV of the edge.", "Spin–orbit coupling on its heavy atoms can change the masses markedly.", "Coordinates of k are in the reciprocal axes of the conventional cell.", "The remaining notes are on the crystal's structure and ground state.", "The ground state's two gaps alone don't show whether spin–orbit coupling has inverted the bands.", "Without spin–orbit coupling, a narrow gap in r²SCAN+rVV10 of a compound of Sb, Te, Hg or Tl can be too wide as well as too narrow.", "With spin–orbit coupling a gap in r²SCAN+rVV10 is usually too narrow, unless the bands are inverted, so it needn't be nearer the real one than the gap without."], "caution": "Some of these results are doubtful; see the notes after them.", "values": {"electron_mass_mₑ": 0.22, "electron_masses_by_direction_mₑ": {"along [10−1]": 0.12, "along b": 0.27, "at 15° from [101]": 0.61}, "electron_mass_within_layers_mₑ": 0.17, "electron_density_of_states_mass_mₑ": 0.26, "effective_density_of_conduction_states_at_300_K_per_cm3": 3.4e+18, "conduction_bottom_at": "zone-boundary point k = (1, 0, −0.5)", "distance_to_the_next_conduction_band_eV": 0.61, "hole_mass_mₑ": 0.34, "hole_masses_by_direction_mₑ": {"along b": 0.17, "at 2° from a": 0.35, "at 2° from the normal to the ab plane": 12}, "hole_mass_within_layers_mₑ": 0.28, "hole_density_of_states_mass_mₑ": 0.72, "effective_density_of_valence_states_at_300_K_per_cm3": 1.5e+19, "valence_top_at": "Γ", "distance_to_the_next_valence_band_eV": 0.85}, "structure": {"cell": {"a": 6.383, "b": 6.246, "c": 8.072, "beta": 111.84}, "sites": [["Hg", "4i", 0.111, 0, 0.3926], ["Au", "4e", 0.25, 0.25, 0], ["Se", "4i", 0.4081, 0, 0.2479]], "relaxed_in": "r²SCAN+rVV10", "starting_structure": "a calculated one from the Alexandria database"}, "ground_state": {"method": "r²SCAN+rVV10", "program": "dft", "energy_above_hull_meV_per_atom": 63, "magnetic_order": "none"}, "notes_on_the_results": {"notes": ["The gap of these bands, 0.33 eV, is well under HSE06's with spin–orbit coupling, 0.61, so a light band's mass is probably too light.", "The remaining notes are on the crystal's structure and ground state.", "The crystal's relaxation began in space group P-1 with 6 atoms in the primitive cell, and ended within 0.03 Å of the higher symmetry of space group C2/m."], "on_the_method": {"known_error": "These bands' gap is far from HSE06's, which our tests don't cover, and a light band's mass can then be off by a factor of two or more."}}, "run_times": {"this_property": ["r²SCAN+rVV10 single point with band energies, 5 runs (6 atoms, 180 k-points): from 6 s (bands at 264 k-points) to 14 s (bands at 320 k-points) on 16 vCPUs, summing to 58 s.", "BoltzTraP2, band interpolation and Boltzmann transport (6 atoms, 2 bands, 726 irreducible k-points): 11 s on 4 vCPUs (Intel Xeon).", "Together these used 16 vCPU-minutes."]}}